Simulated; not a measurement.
{"formula": "Zr9Zn4O3", "space_group": "P6_3/mmc", "property": "relaxed structure and formation energy", "method": {"name": "r²SCAN", "program": "dft", "known_error": "On alloys and other crystals with few anions or none in our tests, it missed measured formation enthalpies by 0.05 eV per atom and volumes by 1.5% on average. Its competing phases and elements may have used any of our builds. Put on one zero, their energies agreed within 0.13 meV per atom in nine of ten, but about one magnetic run in fifty ended in another state."}, "notes": ["A learned potential took the relaxation's first steps, and DFT finished it. No distortion of lower symmetry was looked for, except any that an order of spins or orbitals brings, so the crystal may be unstable against one.", "The hull is built from a list of measured and predicted phases of these elements, in the same method. Most of those were relaxed by a learned potential and then loosely by DFT, which in a few left the potential's cell as it was.", "In our tests the cohesive energies of 22 transition metals missed by 0.4 eV per atom on average, and a compound carries its elements' errors in proportion.", "The states at the Fermi level are averaged over about 0.1 eV.", "A label such as Zr1 counts that element's sites, in the structure's order.", "The formation energy is relative to ω-Zr (lower in r²SCAN than its usual form), hcp Zn and O₂ molecules.", "Our list of phases has no other structure of this formula, so none was compared."], "caution": "Some of these results are doubtful; see the notes after them.", "structure": {"cell": {"a": 8.521, "c": 8.42}, "sites": [["Zr", "6h", 0.4508, 0.9016, 0.25], ["Zr", "12k", 0.2085, 0.417, 0.5695], ["Zn", "2a", 0, 0, 0], ["Zn", "6h", 0.1075, 0.215, 0.25], ["O", "6g", 0.5, 0, 0]], "relaxed_in": "r²SCAN", "before_relaxation": {"source": "a guess, made by putting other elements into another crystal's structure, and relaxing or resizing it with learned potentials", "space_group": "P6_3/mmc", "cell": {"a": 8.516, "c": 8.457}, "sites": [["Zr", "6h", 0.4518, 0.9036, 0.25], ["Zr", "12k", 0.2078, 0.4156, 0.5663], ["Zn", "2a", 0, 0, 0], ["Zn", "6h", 0.1059, 0.2118, 0.25], ["O", "6g", 0.5, 0, 0]]}}, "values": {"formation_energy_eV_per_atom": -1.267, "energy_above_hull_meV_per_atom": 11, "cohesive_energy_eV_per_atom": 5.37, "band_gap_eV": 0.0, "states_at_fermi_level_per_eV_per_atom": 0.53, "unenhanced_sommerfeld_coefficient_mJ_per_K2_per_mol_of_atoms": 1.24, "density_g_per_cm3": 7.09, "volume_Å3_per_atom": 16.54, "magnetic_order": "ferromagnetic", "kind_of_order_is_decided_in_this_method": false, "net_moment_μB_per_formula_unit": 1.59, "dimensions_of_bonding": 3, "is_polar": false, "nearest_neighbours_Å": {"Zr–O": 2.23, "Zn–Zn": 2.64}, "neighbours": {"Zr1": "2 O at 2.23 Å (142° apart), 2 Zn at 2.89 Å and 10 Zr (2 at 3.00, 4 at 3.16 and 4 at 3.23 Å)", "Zr2": "2 O at 2.29 Å (137° apart), 9 Zr at 3.04 to 3.29 Å and 4 Zn (2 at 3.07, 1 at 3.08 and 1 at 3.13 Å)", "Zn1": "6 Zn at 2.64 Å and 6 Zr at 3.13 Å [icosahedron]", "Zn2": "4 Zn (2 at 2.64 and 2 at 2.75 Å) and 8 Zr (2 at 2.89, 4 at 3.07 and 2 at 3.08 Å) [icosahedron]", "O": "6 Zr (2 at 2.23 and 4 at 2.29 Å) [OZr₆ octahedron]"}, "lowest_mixture_of_other_formulas": [{"formula": "Zr3ZnO", "space_group": "Cmcm", "share_of_atoms": 0.833, "formation_energy_eV_per_atom": -1.332, "structure_is_from": "OQMD"}, {"formula": "ZrZn2", "space_group": "Fd-3m", "share_of_atoms": 0.125, "formation_energy_eV_per_atom": -0.374, "structure_is_from": "the Materials Project"}, {"formula": "ZrO", "space_group": "P-62m", "share_of_atoms": 0.042, "formation_energy_eV_per_atom": -2.905, "structure_is_by_analogy": true}], "energy_above_that_mixture_meV_per_atom": 11}, "notes_on_the_results": {"notes": ["The relaxed crystal is itself among the listed phases, one built by analogy with a form of Zr₉Re₄O₃.", "The magnetic order is undecided, since the lowest states are too close to rank with confidence. DFT often gives a metal weak moments that the real one lacks, so this one's may not be real."]}, "run_times": {"relaxation_and_ground_state": ["The learned potential PET-MAD, first guess at the structure, which DFT may not use (32 atoms): 13 s on 4 vCPUs (Intel Xeon).", "r²SCAN single point, 2 runs (32 atoms): 23 s (80 k-points, light settings) and 34 s (3×3×3 k-mesh, spin-polarised) on 4 vCPUs (Intel Xeon).", "r²SCAN single point, 11 runs: from 20 s to 2.5 min (both of those: 32 atoms, 80 k-points, spin-polarised, light settings) on 16 vCPUs (Intel Xeon), summing to 12 min.", "r²SCAN relaxation, 2 runs (32 atoms, 5×5×5 k-mesh): 30 s (4 steps) and 81 s (spin-polarised, 5 steps) on 16 vCPUs (Intel Xeon).", "r²SCAN single point with band energies (32 atoms, 6×6×6 k-mesh, bands at 58 k-points, spin-polarised): 2.8 min on 16 vCPUs (Intel Xeon).", "Together these used 4.6 vCPU-hours."]}}